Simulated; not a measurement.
{"formula": "RbKMgCl4", "space_group": "I4mm", "property": "electric field gradients and quadrupole couplings", "method": {"name": "r²SCAN+rVV10", "program": "dft", "known_error": "In our tests on 74 crystals, 83 quadrupole couplings of various elements lay typically 10% from the measured ones, and within 25% four times in five, though small ones can be far off."}, "notes": ["The gradients are for atoms at rest. Vzz is the tensor's principal value of largest size. A coupling is the size of eQVzz/h, for the isotope's tabulated quadrupole moment Q (Stone, IAEA, INDC(NDS)-0833, 2021). A site's number counts its element's sites in the structure's order.", "The remaining notes are on the crystal's structure and ground state.", "The gap of a halide in r²SCAN+rVV10 is typically 25 to 35% too narrow, by our tests."], "structure": {"cell": {"a": 4.922, "c": 15.826}, "sites": [["Rb", "2a", 0, 0, 0], ["K", "2a", 0, 0, 0.2849], ["Mg", "2a", 0, 0, 0.643], ["Cl", "2a", 0, 0, 0.484], ["Cl", "2a", 0, 0, 0.8006], ["Cl", "4b", 0, 0.5, 0.1453]], "relaxed_in": "r²SCAN+rVV10", "starting_structure": "a calculated one from the Alexandria database"}, "values": {"sites": {"Rb": {"Vzz_1e21_V_per_m2": -1.4, "asymmetry": 0.0, "isotope": "87Rb", "quadrupole_coupling_size_MHz": 4.53, "highest_NQR_line_MHz": 2.26}, "K": {"Vzz_1e21_V_per_m2": -0.48, "asymmetry": 0.0, "isotope": "39K", "quadrupole_coupling_size_MHz": 0.702, "highest_NQR_line_MHz": 0.351}, "Mg": {"Vzz_1e21_V_per_m2": -0.36, "asymmetry": 0.0, "isotope": "25Mg", "quadrupole_coupling_size_MHz": 1.73, "highest_NQR_line_MHz": 0.519}, "Cl1": {"Vzz_1e21_V_per_m2": 4.56, "asymmetry": 0.0, "Vzz_axis": "along c (towards a neighbouring Mg)", "isotope": "35Cl", "quadrupole_coupling_size_MHz": 9.02, "highest_NQR_line_MHz": 4.51}, "Cl2": {"Vzz_1e21_V_per_m2": 3.55, "asymmetry": 0.0, "Vzz_axis": "along c (towards a neighbouring Mg)", "isotope": "35Cl", "quadrupole_coupling_size_MHz": 7.01, "highest_NQR_line_MHz": 3.5}, "Cl3": {"Vzz_1e21_V_per_m2": 7.26, "asymmetry": 0.15, "Vzz_axis": "at right angles to c (towards a neighbouring Mg)", "isotope": "35Cl", "quadrupole_coupling_size_MHz": 14.3, "highest_NQR_line_MHz": 7.2}}}, "ground_state": {"method": "r²SCAN+rVV10", "program": "dft", "energy_above_hull_meV_per_atom": 11, "magnetic_order": "none"}, "notes_on_the_results": {"notes": ["By Löwdin's projections, Cl1's p orbital along the axis of Vzz holds 1.89 electrons, and the two across it 1.95 each on average; Cl2's p orbital along the axis of Vzz holds 1.90 electrons, and the two across it 1.95 each on average; Cl3's p orbital along the axis of Vzz holds 1.88 electrons, and the two across it 1.96 each on average. These counts move charge from anions to cations, so they compare only between sites with like neighbours, and to about 0.03 electron. In our tests an imbalance of under 0.2 electron followed the gradient poorly."]}, "run_times": {"this_property": ["r²SCAN+rVV10 single point with electric field gradients (7 atoms, 243 k-points): 21 s on 4 vCPUs (Intel Xeon).", "r²SCAN+rVV10 single point (7 atoms, 243 k-points): 24 s on 4 vCPUs (Intel Xeon).", "Together these used 3.0 vCPU-minutes."]}}